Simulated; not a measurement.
{"formula": "C32H26CrN6S8", "space_group": "P-1", "property": "orbital make-up of the electronic states", "method": {"name": "r²SCAN+rVV10, with Löwdin's projections of the states", "program": "our DFT code", "known_error": "In our tests on 61 crystals, our DFT code and VASP agreed within 0.05 eV on a centre and 1 point on a share nine times in ten, but another choice of orbitals often changes a share by 10 to 60% of itself, and typically moves a centre by 0.1 eV, or by 0.3 for an early metal's d and 0.7 for a metal's p."}, "notes": ["Our DFT code projects the states on free atoms' orbitals, made orthogonal by Löwdin's method, and our own script averages over energy, so counts and shares are approximate.", "A shell's centre is the mean energy of the middle 80% of its filled states, over all its element's atoms, and its marks are the means around their 10% and 90% points. Its count includes its share of the bonds, so a formally empty shell has one too.", "What a shell has below the lowest energy that is counted, as in the 2s bands of N, O and F, is left out, so its count can be short.", "Energies are from the valence-band top, and states are counted down to −12 eV. A shell may have gaps between its marks, so its centre is a mean and needn't be a level. Weight in a distant band can pull a mark far out, and the centre too.", "The shares of the highest filled and the lowest empty state are means over any states that are degenerate with them. Those within 0.3 eV can differ, since a flatter band nearby can outweigh that state.", "The rest of the states lies in shells that aren't named, such as most elements' outer s, or in no orbital, as between the atoms. Most metals' empty p shells aren't projected on, so their neighbours' counts and shares take in part of that weight.", "The remaining notes are on the crystal's structure and ground state.", "Without a U, the gap in r²SCAN+rVV10 of a compound with moments on an open d shell can be several times too narrow.", "r²SCAN+rVV10 can choose the wrong magnetic order, or give one to a crystal that really has none."], "caution": "The crystal's structure or ground state is in some doubt; see the notes after the results.", "values": {"filled_shells": {"N 2p": {"electrons_per_atom": 3.6, "centre_eV": -4.96, "lower_mark_eV": -8.0, "upper_mark_eV": -1.3}, "H 1s": {"electrons_per_atom": 0.6, "centre_eV": -6.44, "lower_mark_eV": -9.5, "upper_mark_eV": -4.2}, "Cr 3d": {"electrons_per_atom": 4.3, "centre_eV": -3.25, "lower_mark_eV": -7.2, "upper_mark_eV": -0.8}, "C 2p": {"electrons_per_atom": 2.6, "centre_eV": -5.76, "lower_mark_eV": -9.2, "upper_mark_eV": -2.5}, "S 3p": {"electrons_per_atom": 4.0, "centre_eV": -3.74, "lower_mark_eV": -7.8, "upper_mark_eV": -1.1}}, "shares_within_0.3_eV_of_the_valence_band_top_percent": {"S 3p": 57, "C 2p": 36, "H 1s": 2, "N 2p": 1, "the rest": 3}, "shares_within_0.3_eV_of_the_conduction_band_bottom_percent": {"S 3p": 57, "C 2p": 36, "H 1s": 2, "N 2p": 1, "the rest": 3}, "shares_of_the_highest_filled_state_percent": {"S 3p": 58, "C 2p": 36, "N 2p": 2, "H 1s": 2, "the rest": 2}, "shares_of_the_lowest_empty_state_percent": {"S 3p": 57, "C 2p": 37, "H 1s": 2, "the rest": 3}, "other_spins_edge_below_the_valence_band_top_eV": 0.7, "other_spins_edge_above_the_conduction_band_bottom_eV": 0.97, "top_and_bottom_have_opposite_spins": true}, "structure": {"cell": {"a": 8.138, "b": 10.151, "c": 10.911, "alpha": 90.84, "beta": 90.72, "gamma": 74.12}, "sites": [["N", "2i", 0.0936, 0.1081, 0.8849], ["N", "2i", 0.165, 0.8176, 0.935], ["N", "2i", 0.1723, 0.0135, 0.1248], ["H", "2i", 0.0304, 0.2772, 0.0647], ["H", "2i", 0.0775, 0.1814, 0.3141], ["H", "2i", 0.0831, 0.3501, 0.3501], ["H", "2i", 0.0494, 0.9744, 0.632], ["H", "2i", 0.1318, 0.2244, 0.4646], ["H", "2i", 0.1531, 0.4952, 0.8677], ["H", "2i", 0.1383, 0.4664, 0.1883], ["H", "2i", 0.2048, 0.9969, 0.5273], ["H", "2i", 0.2596, 0.9645, 0.6825], ["H", "2i", 0.2484, 0.6659, 0.2238], ["H", "2i", 0.3337, 0.241, 0.1256], ["H", "2i", 0.3719, 0.8965, 0.9298], ["H", "2i", 0.4453, 0.3506, 0.8066], ["Cr", "1a", 0, 0, 0], ["C", "2i", 0.0497, 0.2607, 0.385], ["C", "2i", 0.1042, 0.7061, 0.9174], ["C", "2i", 0.1049, 0.1879, 0.8104], ["C", "2i", 0.1343, 0.7041, 0.581], ["C", "2i", 0.1837, 0.9397, 0.607], ["C", "2i", 0.2059, 0.5816, 0.8808], ["C", "2i", 0.2354, 0.7903, 0.579], ["C", "2i", 0.2855, 0.9904, 0.1971], ["C", "2i", 0.2733, 0.4546, 0.175], ["C", "2i", 0.3287, 0.8053, 0.9155], ["C", "2i", 0.3362, 0.5698, 0.1949], ["C", "2i", 0.3811, 0.5646, 0.8597], ["C", "2i", 0.3804, 0.3306, 0.1398], ["C", "2i", 0.4311, 0.5543, 0.5166], ["C", "2i", 0.4444, 0.6813, 0.8781], ["C", "2i", 0.4942, 0.4389, 0.8221], ["S", "2i", 0.1232, 0.2948, 0.7078], ["S", "2i", 0.2302, 0.5356, 0.5392], ["S", "2i", 0.4391, 0.9617, 0.2955], ["S", "2i", 0.4469, 0.7183, 0.5382]], "relaxed_in": "r²SCAN+rVV10", "starting_structure": "a measured one from the Crystallography Open Database"}, "ground_state": {"method": "r²SCAN+rVV10", "program": "our DFT code", "energy_above_hull_meV_per_atom": 215, "magnetic_order": "ferromagnetic", "kind_of_order_is_decided_in_this_method": false}, "notes_on_the_results": {"notes": ["The remaining notes are on the crystal's structure and ground state.", "The magnetic order is undecided, since the lowest states are too close to rank with confidence."]}, "run_times": {"this_property": ["Our DFT code, r²SCAN+rVV10 single point with density of states (73 atoms, 36 k-points, 210-point k-mesh for the density of states, spin-polarised): 7.7 min on 16 vCPUs (Intel Xeon)."]}}